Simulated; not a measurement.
{"formula": "Y4GeSb2As", "space_group": "P2/m", "property": "optical response and colour of a metal", "method": {"name": "r²SCAN+rVV10", "program": "dft", "known_error": "In our tests on 21 metals, its reflectance near 633 nm missed the measured one by 4 percentage points in the median, but by 19 to 28 in copper, TiN and AuAl₂, and in an earlier test by 38 in VN."}, "notes": ["The spectrum is that of independent particles, without local fields or spin–orbit coupling. The free electrons' damping isn't calculated, but taken as 0.1 eV. The transitions between bands are smeared by 0.1 eV, and their lifetimes, which would smooth peaks and dips, are left out.", "A reflectance is a flat surface's at normal incidence, and the colour is that of its mirror reflection in daylight. They and ε are means over polarisations. The film is free-standing and has that mean ε, and the sunlight is AM1.5G. The sphere is far smaller than the wavelength, and a value for a range is a mean over photon energy. The dip is the lowest clear local minimum from 390 to 750 nm, and its place is only rough.", "The lowest plasmon is taken as the first energy at which ε₁ rises through zero with an ε₂ under 2, or under 5 if that zero is sharp. The strongest peak of energy loss can lie far higher. Over 8 eV ε₁ often grazes zero, so the plasmon can be many eV wide, and another zero could have counted. Its energy hasn't been tested against measurement."], "structure": {"cell": {"a": 7.344, "b": 4.216, "c": 7.405, "beta": 109.18}, "sites": [["Y", "2m", 0.2561, 0, 0.7691], ["Y", "2n", 0.2449, 0.5, 0.2323], ["Ge", "1a", 0, 0, 0], ["Sb", "1f", 0, 0.5, 0.5], ["Sb", "1g", 0.5, 0, 0.5], ["As", "1e", 0.5, 0.5, 0]], "relaxed_in": "r²SCAN+rVV10", "starting_structure": "a calculated one from the Alexandria database"}, "values": {"unscreened_plasma_energy_of_free_electrons_eV": 3.25, "least_unscreened_plasma_energy_over_polarisations_eV": 3.1, "polarisation_of_plasmon_and_onset": "none, as they are those of the mean ε", "lowest_plasmon_eV": 15.38, "interband_onset_eV": null, "reflectance_percent": {"450 nm": 29, "550 nm": 32, "633 nm": 34, "650 nm": 34}, "permittivity_at_633_nm": {"ε1": 3.4, "ε2": 8.3}, "dip_in_reflectance": {"wavelength_nm": 480, "reflectance_percent": 28}, "interband_ε2": {"0.5 eV": 27, "0.75 eV": 27, "1 eV": 16, "1.25 eV": 11, "1.5 eV": 10, "2 eV": 8.1, "3 eV": 7.5, "5 eV": 10}, "colour_CIELAB": {"L*": 63, "a*": 2, "b*": 4, "C*": 4}, "sunlight_absorbed_by_an_opaque_piece_percent": 58, "daylight_through_a_10_nm_film_percent": 48, "width_of_hyperbolic_range_eV": 0.0, "absorption_of_a_small_sphere_in_water_um2_per_um3": {"400 to 700 nm": 16, "700 to 1350 nm": 11}, "mean_interband_ε2_from_800_to_2500_nm": 18}, "ground_state": {"method": "r²SCAN+rVV10", "program": "dft", "energy_above_hull_meV_per_atom": 70, "magnetic_order": "none"}, "notes_on_the_results": {"notes": ["The free electrons' plasma energy is 3.25 eV (3.4 along b, 3.3 at 45° from c and 3.1 at 26° from a). The mean ε₁ first rises through zero at 1.34 eV, but with an ε₂ of 11 that is too damped to count as a plasmon. The lowest zero that is sharp, or has little loss, is the plasmon at 15.38 eV.", "Up to 8 eV, the mean ε₂ of the transitions between bands has local peaks of 31 at 0.6 eV and 11 at 3.6 eV. It is already over 1 at 0.3 eV, the lowest energy that is looked at, so no onset is given. A clear window, in which it stays under 1 just above the plasmon, is looked for only where the plasmon lies under 5 eV.", "The absorption of a small sphere of it in water has no strong, clear peak between 0.5 and 5 eV, but rises to 45 μm² per μm³ by 5 eV. The sphere's plasmon needs ε₁ near −3.5 and a small ε₂.", "From 1.27 eV to 1.42 eV, ε₁ is negative for one polarisation and positive for another, and that is the widest of several such stretches. But to count as hyperbolic it has to be larger in size than ε₂ in both, and no such range is 0.05 eV wide. Within that stretch it comes nearest at 1.34 eV, where ε is −0.81 + 11i along b and 0.83 + 11i at 43° from c."]}, "run_times": {"this_property": ["r²SCAN+rVV10 single point with independent-particle optics (8 atoms, 250 k-points, 132 bands, k·p interpolation between the k-points): 45 s on 16 vCPUs (AMD EPYC)."]}}